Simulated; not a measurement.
{"formula": "Ca2GeN2", "space_group": "P4_2/mbc", "property": "relaxed structure and formation energy", "method": {"name": "r²SCAN", "program": "dft", "known_error": "On compounds other than oxides and halides in our tests, it missed measured formation enthalpies by 0.06 eV per atom and volumes by 1.6% on average. Its competing phases and elements may have used any of our builds. Put on one zero, their energies agreed within 0.13 meV per atom in nine of ten, but about one magnetic run in fifty ended in another state."}, "notes": ["A learned potential took the relaxation's first steps, and DFT finished it. No distortion of lower symmetry was looked for, except any that an order of spins or orbitals brings, so the crystal may be unstable against one.", "The hull is built from a list of measured and predicted phases of these elements, in the same method. Most of those were relaxed by a learned potential and then loosely by DFT, which in a few left the potential's cell as it was.", "A label such as Ca1 counts that element's sites, in the structure's order.", "The formation energy is relative to fcc Ca, diamond Ge and N₂ molecules."], "caution": "Some of these results are doubtful; see the notes after them.", "structure": {"cell": {"a": 11.157, "c": 5.016}, "sites": [["Ca", "8h", 0.021, 0.35, 0], ["Ca", "8h", 0.1327, 0.9248, 0], ["Ge", "8h", 0.2454, 0.6558, 0], ["N", "8h", 0.0898, 0.1358, 0], ["N", "8h", 0.1634, 0.5092, 0]], "relaxed_in": "r²SCAN", "before_relaxation": {"source": "a measured one from the Crystallography Open Database", "space_group": "P4_2/mbc", "cell": {"a": 11.2, "c": 5.048}, "sites": [["Ca", "8h", 0.0211, 0.3498, 0], ["Ca", "8h", 0.1328, 0.9242, 0], ["Ge", "8h", 0.2453, 0.6559, 0], ["N", "8h", 0.0899, 0.1362, 0], ["N", "8h", 0.1642, 0.5097, 0]]}}, "values": {"formation_energy_eV_per_atom": -0.97, "energy_above_hull_meV_per_atom": 0, "cohesive_energy_eV_per_atom": 4.49, "band_gap_eV": 0.0, "states_at_fermi_level_per_eV_per_atom": 0.06, "unenhanced_sommerfeld_coefficient_mJ_per_K2_per_mol_of_atoms": 0.13, "density_g_per_cm3": 3.85, "volume_Å3_per_atom": 15.61, "magnetic_order": "none", "dimensions_of_bonding": 3, "is_polar": false, "nearest_neighbours_Å": {"Ge–N": 1.85, "Ca–N": 2.38}, "neighbours": {"Ca1": "5 N at 2.38 to 2.59 Å [distorted CaN₅ square pyramid]", "Ca2": "5 N at 2.40 to 2.57 Å [CaN₅ square pyramid]", "Ge": "2 N at 1.85 and 1.87 Å (112° apart)", "N1": "1 Ge at 1.85 Å and 5 Ca (1 at 2.40, 3 at 2.51 and 1 at 2.57 Å)", "N2": "1 Ge at 1.87 Å and 5 Ca at 2.38 to 2.59 Å"}, "shortest_distances_of_other_pairs_Å": {"Ge–Ge": 2.88, "Ca–Ge": 2.91, "Ca–Ca": 3.23}, "lowest_mixture_of_other_formulas": [{"formula": "Ca3GeN3", "space_group": "R-3", "share_of_atoms": 0.8, "formation_energy_eV_per_atom": -0.987, "structure_is_from": "OQMD"}, {"formula": "CaGeN2", "space_group": "Pca2_1", "share_of_atoms": 0.114, "formation_energy_eV_per_atom": -0.807, "structure_is_from": "our own calculations"}, {"formula": "CaGe2", "space_group": "R-3m", "share_of_atoms": 0.086, "formation_energy_eV_per_atom": -0.56, "structure_is_from": "the Materials Project"}], "energy_above_that_mixture_meV_per_atom": -40}, "measured": ["Measured at an unlisted temperature: a = 11.200 Å and c = 5.048 Å (Inorganic Chemistry, 2000; COD 4321047). The relaxed volume is 1.4% smaller. In the measured cell, the relaxed fractional coordinates put every atom within 0.02 Å of its measured place."], "notes_on_the_results": {"notes": ["The states at the Fermi level are averaged over about 0.1 eV. Its bands overlap so little that this average may be what gives it most of them, so they and the Sommerfeld coefficient are only rough.", "Through its 5 N, each Ca shares edges with 7 Ca, and corners with 6 Ca (Ca–N–Ca 87 to 174°). That count leaves out Ge.", "Learned potentials relaxed some other structures of this formula and put them higher, and DFT didn't calculate them, so one may still be lower. The nearest is in space group Cmce, and is estimated to lie about 10 meV per atom higher.", "The relaxed crystal is itself among the listed phases, one from the Materials Project, and the Materials Project or the COD lists a sample in its space group.", "No moments survive from a start with parallel spins.", "It has no gap, as the valence and conduction bands overlap, by at least 0.05 eV.", "Its bands, in r²SCAN, touch or overlap only slightly, and that functional can close a real gap."]}, "run_times": {"relaxation_and_ground_state": ["The learned potential PET-MAD, first guess at the structure, which DFT may not use (40 atoms): 14 s on 4 vCPUs (Intel Xeon).", "r²SCAN single point, 4 runs (40 atoms): from 33 s (72 k-points, light settings) to 1.9 min (160 k-points) on 4 vCPUs (Intel Xeon), summing to 4.4 min.", "r²SCAN relaxation (40 atoms, 72 k-points, 5 steps): 67 s on 4 vCPUs (Intel Xeon 6975P-C).", "r²SCAN single point with band energies, 2 runs (40 atoms, 72 k-points): 4 s (bands at 66 k-points) and 5 s (bands at 159 k-points) on one H100 GPU.", "r²SCAN single point with band energies (40 atoms, 72 k-points, bands at 31 k-points): 37 s on 4 vCPUs (AMD EPYC 9R05).", "r²SCAN single point with band energies (40 atoms, 72 k-points, bands at 7 k-points): 21 s on 16 vCPUs (Intel Xeon).", "Together these used 31 vCPU-minutes and 8 s of an H100."]}}